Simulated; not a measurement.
{"formula": "ZnMnCrS4", "space_group": "Imma", "property": "surface energy and work function", "of": {"face": "(0 1 1)", "terminations": ["Cr, with Zn at 0.71 Å beneath it as cut", "Zn, with 3 S at 0.78 Å beneath it as cut"]}, "method": {"name": "r²SCAN on a slab", "program": "dft", "known_error": "In our r²SCAN tests on four faces of Fe and Ni, work functions were 0.25 to 1.0 eV too low, and Fe's mean surface energy matched measurement; other magnets' are untested."}, "notes": ["The slab was started in the crystal's magnetic order, and no other was tried at the face.", "The surface stress is rough: in our test on one face of a metal, it went from 0.8 to 1.9 N/m with the mesh and the thickness.", "The moments are sizes, for each element's outermost atoms, however deep those lie. Each is within a sphere whose radius is about 0.4 of its atom's shortest bond, so a change in that bond at the face changes the value by that alone.", "The cut breaks 6.9 Cr–S (2.41 Å) and 4.6 Zn–S (2.33 Å) bonds per nm², for the two new faces together.", "The slab's two sides differ, so its energy and stress are their means, and any pair of numbers is in the order of the terminations.", "The slab is bare and stoichiometric. A learned potential (PET-OMat) chose its cut and starting positions, from which r²SCAN relaxed it, with its middle held. A reconstruction may have been missed, and no other thickness was tried.", "The remaining notes are on the crystal's structure and ground state.", "Without a U, r²SCAN can turn an insulating sulfide or selenide with moments into a metal, as r²SCAN did GaV₄S₈ in our tests, though most such metals had no gap in HSE06 either.", "r²SCAN can give a metal moments that are too large, or that the real one lacks, and can choose the wrong order."], "caution": "Some of these results are doubtful; see the notes after them.", "structure": {"cell": {"a": 7.066, "b": 7.106, "c": 10.128}, "sites": [["Zn", "4e", 0, 0.25, 0.6284], ["Mn", "4c", 0.25, 0.25, 0.25], ["Cr", "4a", 0, 0, 0], ["S", "8h", 0, 0.016, 0.2375], ["S", "8i", 0.2312, 0.25, 0.0054]], "relaxed_in": "r²SCAN", "starting_structure": "a calculated one from the Alexandria database", "slab": {"atoms": 28, "thickness_A": 11.6, "surface_cell": {"a": 7.07, "b": 7.12, "gamma": 60.3}}}, "values": {"mean_surface_energy_J_per_m2": 0.91, "work_function_eV": [3.44, 5.79], "mean_tensile_surface_stress_averaged_over_directions_N_per_m": -0.3, "outer_atoms_move_out_from_slab_middle_A": [{"Cr": -0.15}, {"Zn": -1.04}], "moment_within_spheres_of_topmost_atoms_μB": [{"Cr": 3.38, "Mn": 3.85}, {"Cr": 2.71, "Mn": 3.34}], "their_moment_within_spheres_in_the_crystal_μB": [{"Cr": 2.75, "Mn": 3.81}, {"Cr": 2.75, "Mn": 3.81}]}, "ground_state": {"method": "r²SCAN", "program": "dft", "energy_above_hull_meV_per_atom": 26, "magnetic_order": "ferromagnetic"}, "notes_on_the_results": {"notes": ["Relaxing moves Zn atoms by up to 1.0 Å, so the values are of a face that has rearranged, and may no longer end as it was cut.", "Another cut of this face gives 0.87 J/m²."]}, "run_times": {"this_property": ["The learned potential PET-OMat, first guess at the structure, which DFT may not use (14 atoms): 12 s on 4 vCPUs (AMD EPYC).", "The learned potential PET-OMat, screening and relaxations of candidate slabs, 4 runs (at most 96 atoms): from 95 s (1 face) to 7.8 min (12 faces) on 16 vCPUs, summing to 17 min.", "r²SCAN relaxation in a fixed cell, 6 runs (spin-polarised, cell with vacuum): from 1.9 min (28 atoms, 36 k-points, 6 steps) to 7.8 min (56 atoms, 18 k-points, 6 steps) on 16 vCPUs, summing to 23 min.", "r²SCAN single point, 11 runs (spin-polarised): from 56 s (14 atoms, 768 k-points) to 5.2 min (28 atoms, 480 k-points) on 16 vCPUs, summing to 30 min.", "Together these used 19 vCPU-hours.", "These runs were for 6 cuts of its faces together."]}}